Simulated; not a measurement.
{"formula": "Ba2Pt4In3Sb", "space_group": "P-4m2", "property": "plasma frequency and Fermi velocity", "method": {"name": "r²SCAN", "program": "The DFT code and BoltzTraP2 26.3.1", "known_error": "In our tests on 28 metals, its plasma frequencies missed the measured ones by 13% in the median and were mostly too high, most of all in the magnets Fe and FeSn, at 1.7 and 2.6 times the measured."}, "notes": ["BoltzTraP2 interpolated the bands from 228 irreducible k-points. The sums over the Fermi surface are at 300 K, without spin–orbit coupling. The plasma frequency is Drude's, unscreened. All electrons are taken to have one mean free path λ, which isn't calculated. Correlations that make electrons heavier are left out."], "values": {"plasma_frequency_eV": 3.75, "rms_fermi_velocity_1e5_m_per_s": 6.03, "resistivity_times_mean_free_path_1e-16_ohm_m2": 22.0, "lowest_plasma_frequency_eV": 2.01, "highest_plasma_frequency_eV": 4.37, "resistivity_times_mean_free_path_along_best_axis_1e-16_ohm_m2": 16.3, "resistivity_times_mean_free_path_along_worst_axis_1e-16_ohm_m2": 70.4}, "structure": {"cell": {"a": 4.835, "c": 10.458}, "sites": [["Ba", "2g", 0, 0.5, 0.2394], ["Pt", "1a", 0, 0, 0], ["Pt", "1b", 0.5, 0.5, 0], ["Pt", "2g", 0, 0.5, 0.6192], ["In", "1c", 0.5, 0.5, 0.5], ["In", "2g", 0, 0.5, 0.8797], ["Sb", "1d", 0, 0, 0.5]], "relaxed_in": "r²SCAN", "starting_structure": "a calculated one from the Alexandria database"}, "ground_state": {"method": "r²SCAN", "program": "dft", "energy_above_hull_meV_per_atom": 23, "magnetic_order": "none"}, "notes_on_the_results": {"notes": ["The plasma frequency is 4.37 eV in the ab plane and 2.01 along c, with a root mean square of 3.75. On their own k-mesh, these sums have 0.36 states per eV and atom at the Fermi level.", "The resistivity times λ is 16.3 × 10⁻¹⁶ Ω m² in the ab plane and 70.4 along c, with a harmonic mean of 22.0."]}, "run_times": {"this_property": ["r²SCAN single point with band energies (10 atoms, 192 k-points, bands at 40 k-points): 25 s on 4 vCPUs (AMD EPYC).", "r²SCAN single point with band energies, 4 runs (10 atoms, 192 k-points): from 15 s (bands at 105 k-points) to 44 s (bands at 320 k-points) on 16 vCPUs (AMD EPYC), summing to 2.0 min.", "BoltzTraP2, band interpolation and Boltzmann transport, 3 runs (10 atoms, 8 bands): from 5 s (40 irreducible k-points) to 6 s (228 irreducible k-points) on 4 vCPUs (AMD EPYC), summing to 16 s.", "Together these used 35 vCPU-minutes."]}}